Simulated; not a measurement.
{"formula": "Mn13Si2", "space_group": "P-1", "property": "Bader charges", "method": {"name": "r²SCAN, with Bader's analysis of the density", "program": "our DFT code", "known_error": "In our tests on over 100 crystals, our DFT code's and VASP's mean charges of an element differed by 0.01 e in the median, and by about 0.3 e at most, in perchlorates, where our DFT code's match a calculation with all the electrons."}, "notes": ["Sites are numbered by element in the order of the structure's list, and are given only where an element's atoms differ by 0.05 e or more.", "A Bader charge is not an oxidation state: in a salt it's usually smaller, and in an alloy it also counts how the atoms share the space.", "Our own script averages the atoms' charges, and gives any maximum of the density on a bond between two like atoms of a non-metal or metalloid to those atoms.", "Electrons between the atoms, as in an electride, count as an atom's unless the density has a maximum there.", "The remaining notes are on the crystal's structure and ground state.", "r²SCAN can give a metal moments that are too large, or that the real one lacks, and can choose the wrong order.", "r²SCAN's large moments on Mn made several metals' volumes over 5% too large in our tests."], "caution": "The crystal's structure or ground state is in some doubt; see the notes after the results.", "structure": {"cell": {"a": 4.562, "b": 6.988, "c": 7.214, "alpha": 105.25, "beta": 103.03, "gamma": 109.23}, "sites": [["Mn", "1a", 0, 0, 0], ["Mn", "2i", 0.0193, 0.5325, 0.3354], ["Mn", "2i", 0.2032, 0.4082, 0.0017], ["Mn", "2i", 0.2303, 0.9345, 0.3333], ["Mn", "2i", 0.3675, 0.2626, 0.6678], ["Mn", "2i", 0.4008, 0.8067, -0.0024], ["Mn", "2i", 0.4143, 0.3229, 0.3336], ["Si", "2i", 0.1812, 0.8698, 0.666]], "relaxed_in": "r²SCAN", "starting_structure": "a calculated one from the Alexandria database"}, "values": {"mean_charges_e": {"Mn": 0.12, "Si": -0.76}, "charges_of_unlike_sites_e": {"Mn1": 0.22, "Mn2": 0.13, "Mn3": 0.04, "Mn4": 0.1, "Mn5": 0.21, "Mn6": 0.07, "Mn7": 0.11}, "mean_basin_volumes_Å3": {"Mn": 12.6, "Si": 16.2}}, "ground_state": {"method": "r²SCAN", "program": "our DFT code", "energy_above_hull_meV_per_atom": 80, "magnetic_order": "antiferromagnetic", "kind_of_order_is_decided_in_this_method": false}, "notes_on_the_results": {"notes": ["The remaining notes are on the crystal's structure and ground state.", "The crystal's relaxation moved far from the starting structure.", "The magnetic order is undecided, since the lowest states are too close to rank with confidence."]}, "run_times": {"this_property": ["Our DFT code, r²SCAN single point with Bader charges (30 atoms, 240 k-points, spin-polarised): 5.5 min on 16 vCPUs (AMD EPYC)."]}}